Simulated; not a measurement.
{"formula": "SrB2S4", "space_group": "P2_1/c", "property": "electronic permittivity and Born charges", "method": {"name": "HSE06 perturbation theory, with the ions held, on the structure from r²SCAN", "program": "dft", "known_error": "In our tests of HSE06 on 19 crystals without moments, the electronic permittivity was typically 2% from the measured one, and at worst 35% too low."}, "notes": ["Those differ slightly, which adds to the error of any difference between the runs, and can by itself fail a check.", "The indices and the reflectance, at normal incidence, hold well below the gap and above the vibrations, and the polarisability is by Clausius and Mossotti's relation. A single permittivity is a mean over directions, and the single index and the reflectance follow from the mean electronic permittivity. The principal indices are listed lowest first, and the birefringence is their spread.", "Tensors have x along a and y in the plane of a and b, and a Born tensor is that of the atom at its site's listed position, with a row for each direction of the field. An element's sites are numbered in the structure's order.", "The structure's stability wasn't tested in HSE06.", "The remaining notes are on the crystal's structure and ground state.", "The gap in r²SCAN is typically 20 to 30% too narrow, by our tests."], "caution": "Some of these results are doubtful; see the notes after them.", "structure": {"cell": {"a": 6.512, "b": 14.204, "c": 6.12, "beta": 109.98}, "sites": [["Sr", "4e", 0.1889, 0.1032, 0.3043], ["B", "4e", 0.2709, 0.7278, 0.8202], ["B", "4e", 0.4657, 0.5839, 0.5689], ["S", "4e", 0.0857, 0.7389, 0.0062], ["S", "4e", 0.2673, 0.0075, 0.8563], ["S", "4e", 0.3708, 0.5998, 0.8301], ["S", "4e", 0.4724, 0.1957, 0.0609]], "relaxed_in": "r²SCAN", "starting_structure": "a measured one from the Crystallography Open Database"}, "values": {"electronic_permittivity": 4.68, "refractive_index": 2.16, "principal_refractive_indices": [2.086, 2.185, 2.215], "birefringence": 0.129, "reflectance_below_the_gap": 0.135, "electronic_polarisability_Å3_per_formula_unit": 17.5, "electronic_permittivity_tensor": [[4.46, 0, -0.18], [0, 4.9, 0], [-0.18, 0, 4.67]], "born_charges_e": [{"site": "Sr", "mean": 2.71, "tensor": [[2.95, -0.28, 0.09], [-0.08, 2.66, 0.03], [0.16, 0.03, 2.51]]}, {"site": "B1", "mean": 1.53, "tensor": [[1.1, -0.2, -0.12], [0.01, 1.71, 0.14], [-0.06, 0.2, 1.79]]}, {"site": "B2", "mean": 1.6, "tensor": [[1.24, -0.12, -0.32], [-0.11, 2.21, 0.45], [-0.41, 0.14, 1.36]]}, {"site": "S1", "mean": -1.42, "tensor": [[-1.33, -0.06, 0.23], [0, -1.08, 0.01], [0.28, 0.03, -1.86]]}, {"site": "S2", "mean": -1.64, "tensor": [[-1.68, -0.3, -0.22], [-0.34, -1.88, 0.35], [-0.16, 0.19, -1.36]]}, {"site": "S3", "mean": -1.43, "tensor": [[-1.07, 0.2, 0.19], [0.22, -1.85, -0.31], [0.17, -0.16, -1.36]]}, {"site": "S4", "mean": -1.35, "tensor": [[-1.22, -0.14, 0.15], [-0.1, -1.76, -0.2], [0.02, -0.25, -1.07]]}]}, "ground_state": {"method": "r²SCAN", "program": "dft", "energy_above_hull_meV_per_atom": 0, "magnetic_order": "none"}, "notes_on_the_results": {"notes": ["The field's k-mesh was a little too coarse. So HSE06's response is corrected by two thirds of the change that r²SCAN shows from that mesh to a converged one, since HSE06's electronic permittivity changed by about that share in our tests. Uncorrected, the mean electronic permittivity is 4.59."]}, "run_times": {"this_property": ["HSE06 single point (28 atoms, 6 k-points): 17 s on 16 vCPUs (AMD EPYC).", "HSE06 DFPT permittivity and Born charges with their ground state (28 atoms, 6 k-points): 10 min on 16 vCPUs (AMD EPYC).", "r²SCAN DFPT permittivity and Born charges with their ground state (28 atoms, 6 k-points): 47 s on 16 vCPUs (AMD EPYC).", "r²SCAN DFPT permittivity and Born charges with their ground state (28 atoms, 20 k-points, 80-point k-mesh for the density and further k-points of its own for the field's response): 1.7 min on 16 vCPUs (AMD EPYC).", "Together these used 3.4 vCPU-hours."]}}